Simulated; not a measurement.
{"formula": "MgPu2Br6", "space_group": "C2/m", "property": "Bader charges", "method": {"name": "r²SCAN+rVV10, with Bader's analysis of the density", "program": "our DFT code", "known_error": "In our tests on over 100 crystals, our DFT code's and VASP's mean charges of an element differed by 0.01 e in the median, and by about 0.3 e at most, in perchlorates, where our DFT code's match a calculation with all the electrons."}, "notes": ["Sites are numbered by element in the order of the structure's list, and are given only where an element's atoms differ by 0.05 e or more.", "A Bader charge is not an oxidation state: in a salt it's usually smaller, and in an alloy it also counts how the atoms share the space.", "Our own script averages the atoms' charges, and gives any maximum of the density on a bond between two like atoms of a non-metal or metalloid to those atoms.", "The values leave out spin–orbit coupling.", "The remaining notes are on the crystal's structure and ground state.", "A partly filled 5f shell has several states in r²SCAN, and a calculation can end in one that is up to 0.1 eV per atom above the lowest, with another gap and another ranking of the magnetic orders. In our tests, r²SCAN put plutonium's dihalides, Pu₂Cl₅ and Pu₂Br₅ 50 to 150 meV per atom below mixtures of the metal and the trihalide. That is doubtful, since a study of the phase diagram of Pu and PuCl₃ found no lower chloride (Los Alamos report LADC-5728).", "r²SCAN puts the filled 5f levels of plutonium too high and the empty ones too low, so the real gap may be much wider than r²SCAN's, as it was by 1.5 to 2 eV in our tests of three dioxides.", "The ground state's two gaps alone don't show whether spin–orbit coupling has inverted the bands.", "r²SCAN+rVV10 can choose the wrong magnetic order, or give one to a crystal that really has none."], "caution": "The crystal's structure or ground state is in some doubt; see the notes after the results.", "structure": {"cell": {"a": 15.332, "b": 3.89, "c": 9.582, "beta": 106.21}, "sites": [["Mg", "2a", 0, 0, 0], ["Pu", "4i", 0.3256, 0, 0.642], ["Br", "4i", 0.0207, 0, 0.2908], ["Br", "4i", 0.3147, 0, 0.3308], ["Br", "4i", 0.375, 0, 0.9712]], "relaxed_in": "r²SCAN+rVV10", "starting_structure": "a calculated one from the Alexandria database"}, "values": {"mean_charges_e": {"Mg": 1.72, "Pu": 1.39, "Br": -0.75}, "charges_of_unlike_sites_e": {"Br1": -0.75, "Br2": -0.69, "Br3": -0.81}, "mean_basin_volumes_Å3": {"Mg": 6.0, "Pu": 23.7, "Br": 36.6}}, "ground_state": {"method": "r²SCAN+rVV10", "program": "our DFT code", "energy_above_hull_meV_per_atom": 55, "magnetic_order": "ferromagnetic", "kind_of_order_is_decided_in_this_method": false}, "notes_on_the_results": {"notes": ["The remaining notes are on the crystal's structure and ground state.", "The ground state's moments on plutonium are the spins alone, without the orbital moments that spin–orbit coupling brings. The real moments on plutonium, and their order, may be quite different, or they may vanish.", "The magnetic order is undecided, since the lowest states are too close to rank with confidence."]}, "run_times": {"this_property": ["Our DFT code, r²SCAN+rVV10 single point with Bader charges (9 atoms, 160 k-points, spin-polarised): 39 s on 16 vCPUs (Intel Xeon)."]}}